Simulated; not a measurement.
{"formula": "La2RhN3", "space_group": "Immm", "property": "electron–phonon coupling and superconductivity", "method": {"name": "Harmonic phonons and their coupling to the electrons by linear response in r²SCAN, without spin–orbit coupling, and then the isotropic Eliashberg equations, with an assumed μ* of 0.13, the conventional value (arXiv:cond-mat/9604124), which we take at the phonons' root mean square energy", "program": "dft", "known_error": "In our tests on 39 superconductors it gave 0.3 to 5.5 times the measured transition temperature, and typically 1.3 times, on 20 its λ was typically 1.5 times the value inferred from experiment, and a few metals that hardly superconduct, or don't, got transitions of up to 12 K."}, "notes": ["The mesh of phonons stands for a supercell 11 Å wide. The electrons' smearing of 0.4 eV, with which the phonons were calculated, can hide a weak charge-density wave. For the sums over the Fermi surface, the phonons and their coupling were interpolated onto a much denser mesh.", "A transition temperature of zero means that none was found down to 0.1 K."], "values": {"electron_phonon_coupling_lambda": 0.25, "lambda_by_the_element_that_moves": {"La": 0.08, "Rh": 0.05, "N": 0.13}, "three_lowest_branches_share_of_lambda_percent": 15, "most_strongly_coupled_share_of_the_zone_that_gives_half_of_lambda_percent": 32, "superconducting_temperature_K": 0.0, "superconducting_temperature_at_other_mu_star_K": {"0.10": 0, "0.16": 0}, "superconducting_temperature_anisotropic_K": 0.0, "sommerfeld_coefficient_with_phonon_enhancement_mJ_per_K2_per_mol_of_formula_units": 6.9, "states_of_both_spins_at_fermi_level_per_eV_per_atom": 0.39, "plasma_energy_eV": 3.8, "root_mean_square_fermi_speed_1e6_m_per_s": 0.46, "coupling_weighted_logarithmic_mean_phonon_energy_meV": 29, "coupling_weighted_root_mean_square_phonon_energy_meV": 41, "lambda_times_mean_square_phonon_energy_meV2": 410, "phonon_energy_below_which_half_of_lambda_lies_meV": 31, "highest_phonon_energy_meV": 100}, "structure": {"cell": {"a": 3.714, "b": 3.77, "c": 13.232}, "sites": [["La", "4i", 0, 0, 0.349], ["Rh", "2a", 0, 0, 0], ["N", "2d", 0.5, 0, 0.5], ["N", "4i", 0, 0, 0.1653]], "relaxed_in": "r²SCAN", "starting_structure": "a guess, made by putting other elements into another crystal's structure, and relaxing or resizing it with learned potentials"}, "ground_state": {"method": "r²SCAN", "program": "dft", "energy_above_hull_meV_per_atom": 0, "magnetic_order": "none"}, "notes_on_the_results": {"notes": ["With an eighth of the points on the mesh for the Fermi surface, λ comes out 2% higher. The density of states on the mesh for the Fermi surface is 3% above the converged one, so λ is probably about as much too high. The figure that is given for the states at the Fermi level is the converged one, and not the mesh's. The phonons' own mesh wasn't refined. The phonons were calculated directly at none of the wavevectors that would double the primitive cell, so an instability there could be missed."]}, "run_times": {"this_property": ["r²SCAN single point, 2 runs (6 atoms): 7 s (96 k-points) and 17 s (1,125 k-points) on 4 vCPUs (Intel Xeon).", "r²SCAN relaxation (6 atoms, 392 k-points, 5 steps): 17 s on 4 vCPUs (Intel Xeon).", "r²SCAN relaxation (6 atoms, 1,125 k-points, 5 steps): 13 s on 16 vCPUs (Intel Xeon).", "r²SCAN DFPT electron–phonon coupling with its ground state, Boltzmann resistivity and Eliashberg equations (6 atoms, 405 k-points, 15-point q-mesh, 7,680-point fine k- and q-mesh): 30 min on 60 vCPUs (Intel Xeon).", "Together these used 30 vCPU-hours."]}}